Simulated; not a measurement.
{"formula": "Al2Ge2O7", "space_group": "C2/c", "property": "Raman spectrum", "method": {"name": "harmonic modes at Γ, from force constants, Born charges and Raman tensors by perturbation theory in r²SCAN, with Placzek's formula for a powder's areas at 532 nm and 300 K, off resonance", "program": "The DFT code, with our own scripts for the modes, their symmetries and their areas", "known_error": "In our tests on 40 insulators, half of 110 measured Raman lines were met within 1.4%, and nine in ten within 7%; the line of largest area was the one that is measured strongest in 8 of 10 crystals (whose spectra we took from memory), and no efficiency was set against a measured one."}, "notes": ["Strongest means of largest area. Widths aren't calculated, and a narrow line may stand taller.", "Only a few kinds of bond are examined in naming a mode's motion, so it may also stretch others.", "The remaining notes are on the crystal's structure and ground state.", "The gap in r²SCAN is typically 20 to 30% too narrow, by our tests."], "caution": "Some of these results are doubtful; see the notes after them.", "structure": {"cell": {"a": 7.159, "b": 7.742, "c": 9.716, "beta": 110.5}, "sites": [["Al", "8f", 0.1706, 0.0769, 0.4788], ["Ge", "8f", 0.2406, 0.2518, 0.7945], ["O", "4e", 0, 0.6657, 0.25], ["O", "8f", 0.1008, 0.0831, 0.1026], ["O", "8f", 0.2111, 0.2723, 0.3714], ["O", "8f", 0.2135, 0.4314, 0.1016]], "relaxed_in": "r²SCAN", "starting_structure": "a measured one from the Crystallography Open Database"}, "values": {"lines_allowed_by_symmetry": 33, "strongest_line_cm-1": 399, "strongest_line_percent_of_area": 17, "strongest_line_efficiency_1e-9_per_cm_per_sr": 38, "total_efficiency_1e-9_per_cm_per_sr": 220, "lines": [{"frequency_cm-1": 105, "symmetry": "Ag", "area_percent_of_strongest": 14, "kinetic_energy_and_motion": "O 61%, Ge 39%"}, {"frequency_cm-1": 119, "symmetry": "Bg", "area_percent_of_strongest": "<1", "kinetic_energy_and_motion": "Ge 68%, O 28%"}, {"frequency_cm-1": 131, "symmetry": "Ag", "area_percent_of_strongest": 62, "kinetic_energy_and_motion": "O 77%, Ge 22%"}, {"frequency_cm-1": 136, "symmetry": "Bg", "area_percent_of_strongest": 10, "kinetic_energy_and_motion": "O 69%, Ge 30%"}, {"frequency_cm-1": 174, "symmetry": "Bg", "area_percent_of_strongest": 2, "kinetic_energy_and_motion": "O 62%, Ge 35%"}, {"frequency_cm-1": 212, "symmetry": "Ag", "area_percent_of_strongest": 18, "kinetic_energy_and_motion": "Ge 64%, O 24%"}, {"frequency_cm-1": 225, "symmetry": "Bg", "area_percent_of_strongest": 4, "kinetic_energy_and_motion": "O 49%, Ge 37%"}, {"frequency_cm-1": 257, "symmetry": "Ag", "area_percent_of_strongest": 9, "kinetic_energy_and_motion": "Ge 62%, O 27%"}, {"frequency_cm-1": 281, "symmetry": "Bg", "area_percent_of_strongest": 3, "kinetic_energy_and_motion": "O 67%, Ge 17%, Al 16%"}, {"frequency_cm-1": 308, "symmetry": "Ag", "area_percent_of_strongest": 5, "kinetic_energy_and_motion": "O 72%, Al 18%"}, {"frequency_cm-1": 311, "symmetry": "Bg", "area_percent_of_strongest": "<1", "kinetic_energy_and_motion": "Al 63%, O 20%, Ge 17%"}, {"frequency_cm-1": 319, "symmetry": "Ag", "area_percent_of_strongest": 1, "kinetic_energy_and_motion": "Al 79%, O 20%"}, {"frequency_cm-1": 331, "symmetry": "Bg", "area_percent_of_strongest": 4, "kinetic_energy_and_motion": "O 84%"}, {"frequency_cm-1": 352, "symmetry": "Bg", "area_percent_of_strongest": 3, "kinetic_energy_and_motion": "O 72%, Ge 16%"}, {"frequency_cm-1": 372, "symmetry": "Ag", "area_percent_of_strongest": 80, "kinetic_energy_and_motion": "O 85%"}, {"frequency_cm-1": 378, "symmetry": "Bg", "area_percent_of_strongest": "<1", "kinetic_energy_and_motion": "O 68%, Ge 22%"}, {"frequency_cm-1": 399, "symmetry": "Ag", "area_percent_of_strongest": 100, "kinetic_energy_and_motion": "O 83%"}, {"frequency_cm-1": 434, "symmetry": "Ag", "area_percent_of_strongest": 7, "kinetic_energy_and_motion": "O 90%; stretches Al–O"}, {"frequency_cm-1": 477, "symmetry": "Bg", "area_percent_of_strongest": 1, "kinetic_energy_and_motion": "O 95%; stretches Al–O"}, {"frequency_cm-1": 493, "symmetry": "Ag", "area_percent_of_strongest": 56, "kinetic_energy_and_motion": "O 59%, Ge 36%"}, {"frequency_cm-1": 513, "symmetry": "Bg", "area_percent_of_strongest": 1, "kinetic_energy_and_motion": "Al 73%, O 25%; stretches Al–O"}, {"frequency_cm-1": 530, "symmetry": "Ag", "area_percent_of_strongest": 3, "kinetic_energy_and_motion": "Al 69%, O 25%; stretches Al–O"}, {"frequency_cm-1": 579, "symmetry": "Bg", "area_percent_of_strongest": 2, "kinetic_energy_and_motion": "Al 53%, O 36%; stretches Al–O"}, {"frequency_cm-1": 580, "symmetry": "Ag", "area_percent_of_strongest": 18, "kinetic_energy_and_motion": "Al 56%, O 29%, Ge 16%"}, {"frequency_cm-1": 634, "symmetry": "Bg", "area_percent_of_strongest": 3, "kinetic_energy_and_motion": "O 63%, Al 30%; stretches Al–O"}, {"frequency_cm-1": 642, "symmetry": "Ag", "area_percent_of_strongest": 4, "kinetic_energy_and_motion": "O 73%, Al 23%; stretches Al–O"}, {"frequency_cm-1": 847, "symmetry": "Ag", "area_percent_of_strongest": 35, "kinetic_energy_and_motion": "O 93%; stretches Ge–O"}, {"frequency_cm-1": 848, "symmetry": "Bg", "area_percent_of_strongest": 11, "kinetic_energy_and_motion": "O 92%; stretches Ge–O"}, {"frequency_cm-1": 875, "symmetry": "Ag", "area_percent_of_strongest": 48, "kinetic_energy_and_motion": "O 93%; stretches Ge–O and Al–O"}, {"frequency_cm-1": 881, "symmetry": "Bg", "area_percent_of_strongest": 11, "kinetic_energy_and_motion": "O 90%; stretches Ge–O"}, {"frequency_cm-1": 934, "symmetry": "Bg", "area_percent_of_strongest": 3, "kinetic_energy_and_motion": "O 90%; stretches Ge–O"}, {"frequency_cm-1": 954, "symmetry": "Ag", "area_percent_of_strongest": 57, "kinetic_energy_and_motion": "O 89%; stretches Ge–O and Al–O"}, {"frequency_cm-1": 981, "symmetry": "Bg", "area_percent_of_strongest": "<1", "kinetic_energy_and_motion": "O 88%; stretches Ge–O and Al–O"}], "optical_modes_by_where_symmetry_allows_them": {"Raman": "16Ag + 17Bg", "infrared": "15Au + 15Bu"}, "mean_electronic_permittivity": 2.96}, "ground_state": {"method": "r²SCAN", "program": "dft", "energy_above_hull_meV_per_atom": 28, "magnetic_order": "none"}, "notes_on_the_results": {"notes": ["The line at 372 cm⁻¹ is 80% as strong as the strongest, so the calculation's error could make them change places.", "In the vibration at 399 cm⁻¹, with the largest move of an atom taken as 0.1 Å, the first-order changes of length include 0.00 to +0.03 Å for Ge–O (1.70 to 1.77 Å long, and changing most at 1.77) and −0.02 to +0.05 Å for Al–O (1.74 to 1.92 Å long, and changing most at 1.82).", "A separate calculation of its harmonic spectrum, by frozen waves, found no imaginary mode at its own wavevectors."]}, "run_times": {"this_property": ["r²SCAN DFPT Γ-point phonons, permittivity and Born charges with their ground state (22 atoms, 45 k-points, further k-points of its own for the field's response): 35 s on 16 vCPUs (AMD EPYC).", "r²SCAN DFPT Raman tensors and χ⁽²⁾ with their ground state (22 atoms, 18 k-points, 75-point k-mesh for the density and further k-points of its own for the field's response): 55 s on 16 vCPUs (AMD EPYC).", "Together these used 24 vCPU-minutes."]}}